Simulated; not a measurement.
{"formula": "MgAl2SiN4", "space_group": "I-42m", "property": "orbital make-up of the electronic states", "method": {"name": "r²SCAN, with Löwdin's projections of the states", "program": "our DFT code", "known_error": "In our tests on 61 crystals, our DFT code and VASP agreed within 0.05 eV on a centre and 1 point on a share nine times in ten, but another choice of orbitals often changes a share by 10 to 60% of itself, and typically moves a centre by 0.1 eV, or by 0.3 for an early metal's d and 0.7 for a metal's p."}, "notes": ["Our DFT code projects the states on free atoms' orbitals, made orthogonal by Löwdin's method, and our own script averages over energy, so counts and shares are approximate.", "A shell's centre is the mean energy of the middle 80% of its filled states, over all its element's atoms, and its marks are the means around their 10% and 90% points. Its count includes its share of the bonds, so a formally empty shell has one too.", "What a shell has below the lowest energy that is counted, as in the 2s bands of N, O and F, is left out, so its count can be short.", "Energies are from the valence-band top, and states are counted down to −12 eV. A shell may have gaps between its marks, so its centre is a mean and needn't be a level. Weight in a distant band can pull a mark far out, and the centre too.", "The shares of the highest filled and the lowest empty state are means over any states that are degenerate with them. Those within 0.3 eV can differ, since a flatter band nearby can outweigh that state.", "The rest of the states lies in shells that aren't named, such as most elements' outer s, or in no orbital, as between the atoms. Most metals' empty p shells aren't projected on, so their neighbours' counts and shares take in part of that weight.", "The remaining notes are on the crystal's structure and ground state.", "The gap in r²SCAN is typically 20 to 30% too narrow, by our tests."], "structure": {"cell": {"a": 4.466, "c": 8.417}, "sites": [["Mg", "2a", 0, 0, 0], ["Al", "4d", 0, 0.5, 0.25], ["Si", "2b", 0, 0, 0.5], ["N", "8i", 0.2211, 0.2211, 0.3737]], "relaxed_in": "r²SCAN", "starting_structure": "a calculated one from the Alexandria database"}, "values": {"filled_shells": {"Al 3p": {"electrons_per_atom": 0.9, "centre_eV": -3.05, "lower_mark_eV": -5.7, "upper_mark_eV": -1.1}, "Si 3p": {"electrons_per_atom": 1.1, "centre_eV": -3.77, "lower_mark_eV": -5.4, "upper_mark_eV": -1.7}, "N 2p": {"electrons_per_atom": 4.6, "centre_eV": -2.28, "lower_mark_eV": -5.3, "upper_mark_eV": -0.3}}, "shares_within_0.3_eV_of_the_valence_band_top_percent": {"N 2p": 95, "Al 3p": 1, "the rest": 4}, "shares_within_0.3_eV_of_the_conduction_band_bottom_percent": {"Al 3p": 52, "Si 3p": 11, "N 2p": 3, "the rest": 34}, "shares_of_the_highest_filled_state_percent": {"N 2p": 97, "the rest": 3}, "shares_of_the_lowest_empty_state_percent": {"Al 3p": 55, "Si 3p": 11, "N 2p": 1, "the rest": 33}}, "ground_state": {"method": "r²SCAN", "program": "our DFT code", "energy_above_hull_meV_per_atom": 43, "magnetic_order": "none"}, "run_times": {"this_property": ["Our DFT code, r²SCAN single point with density of states (8 atoms, 7×7×7 k-mesh, 14×14×14 k-mesh for the density of states): 7 s on 16 vCPUs (AMD EPYC)."]}}